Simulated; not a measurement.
{"formula": "Rb3NaBe2H8", "space_group": "P-3m1", "property": "orbital make-up of the electronic states", "method": {"name": "r²SCAN, with Löwdin's projections of the states", "program": "our DFT code", "known_error": "In our tests on 61 crystals, our DFT code and VASP agreed within 0.05 eV on a centre and 1 point on a share nine times in ten, but another choice of orbitals often changes a share by 10 to 60% of itself, and typically moves a centre by 0.1 eV, or by 0.3 for an early metal's d and 0.7 for a metal's p."}, "notes": ["Our DFT code projects the states on free atoms' orbitals, made orthogonal by Löwdin's method, and our own script averages over energy, so counts and shares are approximate.", "A shell's centre is the mean energy of the middle 80% of its filled states, over all its element's atoms, and its marks are the means around their 10% and 90% points. Its count includes its share of the bonds, so a formally empty shell has one too.", "Energies are from the valence-band top, and states are counted down to −12 eV, or −17 for Rb 4p. A shell may have gaps between its marks, so its centre is a mean and needn't be a level. Weight in a distant band can pull a mark far out, and the centre too.", "The shares of the highest filled and the lowest empty state are means over any states that are degenerate with them. Those within 0.3 eV can differ, since a flatter band nearby can outweigh that state.", "These states are calculated without spin–orbit coupling, which would split Rb 4p.", "The remaining notes are on the crystal's structure and ground state.", "The gap in r²SCAN is typically 20 to 30% too narrow, by our tests."], "caution": "Some of these results are doubtful; see the notes after them.", "values": {"filled_shells": {"Rb 4p": {"electrons_per_atom": 6.0, "centre_eV": -9.6, "lower_mark_eV": -10.0, "upper_mark_eV": -9.3}, "H 1s": {"electrons_per_atom": 1.2, "centre_eV": -1.26, "lower_mark_eV": -3.5, "upper_mark_eV": -0.4}}, "shares_within_0.3_eV_of_the_valence_band_top_percent": {"H 1s": 64, "the rest": 36}, "shares_within_0.3_eV_of_the_conduction_band_bottom_percent": {"H 1s": 4, "the rest": 96}, "shares_of_the_highest_filled_state_percent": {"H 1s": 66, "the rest": 34}, "shares_of_the_lowest_empty_state_percent": {"H 1s": 3, "the rest": 97}}, "structure": {"cell": {"a": 5.675, "c": 7.598}, "sites": [["Rb", "1a", 0, 0, 0], ["Rb", "2d", "1/3", "2/3", 0.3023], ["Na", "1b", 0, 0, 0.5], ["Be", "2d", "1/3", "2/3", 0.7412], ["H", "2d", "1/3", "2/3", 0.9304], ["H", "6i", 0.1934, 0.8066, 0.6734]], "relaxed_in": "r²SCAN", "starting_structure": "a calculated one, made by putting other elements into a structure from the Materials Project or the Crystallography Open Database and relaxing it with the learned potential PET-OMat"}, "ground_state": {"method": "r²SCAN", "program": "our DFT code", "energy_above_hull_meV_per_atom": 11, "magnetic_order": "none"}, "notes_on_the_results": {"notes": ["The highest energy at which Rb 4p holds most of the states is −9.33 eV, and the next band begins 5.10 eV above that.", "The rest of the states lies in shells that aren't named, such as most elements' outer s, or in no orbital, as between the atoms. At the conduction-band bottom it is so large that the named shells are a poor description. Most metals' empty p shells aren't projected on, so their neighbours' counts and shares take in part of that weight."]}, "run_times": {"this_property": ["Our DFT code, r²SCAN single point with density of states (14 atoms, 100 k-points, 968-point k-mesh for the density of states): 13 s on 16 vCPUs (Intel Xeon)."]}}